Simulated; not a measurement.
{"formula": "ScVO4", "space_group": "I4_1/a", "property": "spin–orbit splittings at the band edges", "method": {"name": "r²SCAN with spin–orbit coupling", "program": "dft", "known_error": "In our tests on 11 semiconductors with no atom heavier than tellurium, r²SCAN's split-off energies were typically 5% under the measured ones (in Carrier and Wei, arXiv:cond-mat/0403409), while its gaps are usually too narrow, and its spin splittings have had only one test against measurement (Sakano et al., arXiv:1205.3005)."}, "notes": ["The bands, and so the gap, were made self-consistent with spin–orbit coupling, with no atom moved.", "The crystal has an inversion, which with time reversal keeps every level twofold, so no band's spins are split.", "The remaining notes are on the crystal's structure and ground state.", "In our tests on thirteen oxides of pentavalent V, the gap in r²SCAN was from 13% narrower than the measured one to 30% wider, and more often wider."], "structure": {"origin_choice": 2, "cell": {"a": 4.851, "c": 10.619}, "sites": [["Sc", "4a", 0, 0.25, 0.125], ["V", "4b", 0, 0.25, 0.625], ["O", "16f", 0.1618, 0.0111, 0.2928]], "relaxed_in": "r²SCAN", "starting_structure": "a guess, made by putting other elements into a known structure and scaling its cell"}, "values": {"r²SCAN_gap_without_the_coupling_eV": 2.77, "r²SCAN_gap_with_the_coupling_eV": 2.77, "valence_top_at": "Γ", "conduction_bottom_at": "Γ", "valence_spin_splitting_meV": 0, "valence_spin_splitting_coefficient_α_eV_Å": 0, "conduction_spin_splitting_meV": 0, "conduction_spin_splitting_coefficient_α_eV_Å": 0}, "measured": ["Measured on ScVO4 (I41/amd): optical gap 3.49 eV (77 K, lowest band of the luminescence excitation spectrum)."], "ground_state": {"method": "r²SCAN", "program": "dft", "energy_above_hull_meV_per_atom": 24, "magnetic_order": "none"}, "notes_on_the_results": {"notes": ["Without the coupling, neither edge is a threefold level that lies clear of the other bands, so no split-off energy is given.", "The remaining notes are on the crystal's structure and ground state.", "The crystal's relaxation began in space group C2/c with 12 atoms in the primitive cell, and ended within 0.03 Å of the higher symmetry of space group I4_1/a.", "The crystal lies 24 meV per atom above another structure of this formula, a measured one (COD 4501809) in space group I4_1/amd."]}, "run_times": {"this_property": ["r²SCAN+SOC single point with band energies (12 atoms, 75 k-points, with a search for the band edges over many further k-points): 16 s on 16 vCPUs (AMD EPYC)."]}}